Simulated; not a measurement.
{"formula": "BaGePoO6", "space_group": "P-6c2", "property": "refractive index and optical absorption", "method": {"name": "r²SCAN by independent particles, moved to HSE06's gap, without excitons, local fields, phonons or spin–orbit coupling", "program": "dft", "known_error": "In our tests on 54 crystals with direct gaps over 1.2 eV, it missed the refractive index measured below the gap by 3% on average, while Abbe numbers were about a quarter too high, and absorption near the edge was often only half the measured."}, "notes": ["If p, d or f levels of Po form a band edge, spin–orbit coupling mixes them, which can brighten a weak or forbidden transition, though not one that parity forbids, and can shrink the spread between polarisations.", "The onsets share the error of HSE06's gap. In our tests on 31 oxides and halides of Zn, Cd, Ga, In, Ge, Sn or Sb, HSE06's gap was nearly always narrower than the measured one, by 0.55 eV on average.", "The remaining notes are on the crystal's structure and ground state.", "Nearly all the compounds of Po from which the hull is built are copies of like elements' compounds, so a missing competing phase is likelier than usual."], "caution": "The crystal's structure or ground state is in some doubt; see the notes after the results.", "structure": {"cell": {"a": 5.258, "c": 11.653}, "sites": [["Ba", "2b", 0, 0, 0.25], ["Ge", "2c", "1/3", "2/3", 0], ["Po", "2e", "2/3", "1/3", 0], ["O", "12l", 0.0195, 0.3951, 0.0961]], "relaxed_in": "r²SCAN", "starting_structure": "a guess, made by putting other elements into another crystal's structure, with its cell estimated from like compounds, by learned potentials and a fit to DFT's volumes"}, "values": {"refractive_index_at_long_wavelengths": 1.95, "electronic_permittivity": 3.79, "refractive_index_at_589_nm": 2.01, "refractive_index_at_589_nm_by_polarisation": {"across c": 2.06, "along c": 1.93}, "birefringence_at_long_wavelengths": 0.102, "birefringence_at_589_nm": 0.129, "abbe_number": 17, "onset_of_direct_absorption_at_1_per_μm_eV": 3.47, "onset_above_band_gap_eV": 0.47, "onset_of_direct_absorption_at_10_per_μm_eV": 3.75, "direct_absorption_at_589_nm_per_μm": 0, "efficiency_of_an_ideal_solar_cell_0.5_μm_thick_by_direct_absorption_percent": 1.5}, "ground_state": {"method": "r²SCAN", "program": "dft", "energy_above_hull_meV_per_atom": 42, "magnetic_order": "none"}, "notes_on_the_results": {"notes": ["Every transition is moved up by 0.96 eV, which makes the least direct gap 3.25 eV, as in HSE06. The band gap in HSE06 is 3.00 eV, and without phonons nothing is absorbed between the two.", "The transition across r²SCAN's least direct gap, at Γ, is weak: its Kane energy 2|p|²/m is 0.06 eV, as a mean over polarisations (0.09 across c and 0.00 along c). That is summed over the 4 transitions within about 0.03 eV of the lowest. The first transition at that point whose mean Kane energy is 1 eV or more lies 0.41 eV higher.", "Some polarisation reaches 1 per μm at 3.41 eV, and at 3.66 eV all of them do, a spread of 0.25 eV. By axis, it is first reached at 3.41 eV across c and 3.66 eV along c.", "Up to 10 eV, the mean ε₂, smoothed by 0.1 eV, has 5 peaks, of which the lowest in energy and the most prominent are 3.6 at 4.5 eV, 1.4 at 6.8 eV, 4.4 at 7.9 eV and 6.9 at 8.8 eV.", "Sunlight (AM1.5G) offers 1.9 mA/cm² above the band gap of 3.00 eV, of which a film 500 nm thick on a mirror, with no reflection at its front, absorbs 0.6 by direct transitions. With only the radiative loss of a perfect absorber with that gap, a film's efficiency would be 1.5%.", "The remaining notes are on the crystal's structure and ground state.", "Spin–orbit coupling narrows the gap in r²SCAN little, if at all. In our tests on such compounds of Pb, Bi or Po, that gap was typically 20 to 30% narrower than HSE06's, which may itself be too wide."]}, "run_times": {"this_property": ["HSE06 single point with band energies (18 atoms, 50 k-points, bands at 5 k-points): 27 s on 16 vCPUs (AMD EPYC).", "r²SCAN single point with independent-particle optics, 2 runs (18 atoms, 81 k-points): 14 s (1 k-point for the optics, 37 empty bands) and 4.8 min (68 empty bands, k·p interpolation between the k-points) on 4 vCPUs (AMD EPYC).", "Together these used 27 vCPU-minutes."]}}